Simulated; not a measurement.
{"formula": "C5H9Al3FN2O12P3", "space_group": "P-1", "property": "refractive index and optical absorption", "method": {"name": "r²SCAN+rVV10 by independent particles, moved to HSE06's gap, without excitons, local fields, phonons or spin–orbit coupling", "program": "dft", "known_error": "In our tests on 54 crystals with direct gaps over 1.2 eV, it missed the refractive index measured below the gap by 3% on average, while Abbe numbers were about a quarter too high, and absorption near the edge was often only half the measured."}, "notes": ["Coordinates of k are in the reciprocal axes of the conventional cell.", "The remaining notes are on the crystal's structure and ground state.", "The gap in r²SCAN+rVV10 is typically 20 to 30% too narrow, by our tests."], "structure": {"cell": {"a": 9.012, "b": 9.198, "c": 9.282, "alpha": 75.03, "beta": 87.31, "gamma": 90.09}, "sites": [["N", "2i", 0.1117, 0.0548, 0.2994], ["N", "2i", 0.1201, 0.2034, 0.4454], ["H", "2i", 0.0383, 0.6755, 0.4645], ["H", "2i", 0.0659, 0.7919, 0.6943], ["H", "2i", 0.0619, 0.0185, 0.8071], ["H", "2i", 0.0973, 0.8637, 0.2213], ["H", "2i", 0.1059, 0.0361, 0.0804], ["H", "2i", 0.123, 0.4298, 0.4481], ["H", "2i", 0.134, 0.2982, 0.6247], ["H", "2i", 0.3204, 0.9459, 0.3498], ["H", "2i", 0.3278, 0.1321, 0.543], ["Al", "2i", 0.1613, 0.6202, 0.0742], ["Al", "2i", 0.3886, 0.6146, 0.6562], ["Al", "2i", 0.4318, 0.1327, 0.913], ["C", "2i", 0.0392, 0.1623, 0.3452], ["C", "2i", 0.059, 0.979, 0.1908], ["C", "2i", 0.0819, 0.3219, 0.5179], ["C", "2i", 0.2429, 0.0275, 0.3712], ["C", "2i", 0.2481, 0.1207, 0.4634], ["P", "2i", 0.1899, 0.3799, 0.9092], ["P", "2i", 0.3572, 0.8326, 0.8505], ["P", "2i", 0.3802, 0.6248, 0.3273], ["O", "2i", 0.0255, 0.3696, 0.8765], ["O", "2i", 0.2014, 0.4428, 0.047], ["O", "2i", 0.2011, 0.7633, 0.9124], ["O", "2i", 0.2455, 0.6445, 0.2304], ["O", "2i", 0.2632, 0.4916, 0.7729], ["O", "2i", 0.2557, 0.2256, 0.9342], ["O", "2i", 0.32, 0.6475, 0.4778], ["O", "2i", 0.3478, 0.0032, 0.8105], ["O", "2i", 0.3913, 0.7845, 0.7044], ["O", "2i", 0.4347, 0.4619, 0.3505], ["O", "2i", 0.4699, 0.7659, 0.966], ["O", "2i", 0.5044, 0.7364, 0.2642], ["F", "2i", 0.3927, 0.9795, 0.0858]], "relaxed_in": "r²SCAN+rVV10", "starting_structure": "a measured one from the Crystallography Open Database"}, "values": {"refractive_index_at_long_wavelengths": 1.56, "electronic_permittivity": 2.44, "refractive_index_at_589_nm": 1.57, "refractive_index_at_589_nm_by_polarisation": {"at 56° from c": 1.51, "at 27° from a": 1.6, "at 35° from b": 1.61}, "birefringence_at_long_wavelengths": 0.091, "birefringence_at_589_nm": 0.097, "abbe_number": 59, "onset_of_direct_absorption_at_1_per_μm_eV": 6.04, "onset_above_band_gap_eV": 0.2, "onset_of_direct_absorption_at_10_per_μm_eV": 6.08, "direct_absorption_at_589_nm_per_μm": 0, "efficiency_of_an_ideal_solar_cell_0.5_μm_thick_by_direct_absorption_percent": 0.0}, "ground_state": {"method": "r²SCAN+rVV10", "program": "dft", "energy_above_hull_meV_per_atom": 91, "magnetic_order": "none"}, "notes_on_the_results": {"notes": ["Every transition is moved up by 0.94 eV, which makes the least direct gap 5.86 eV, as in HSE06. That is also its band gap, to within 0.02 eV.", "The transition across r²SCAN+rVV10's least direct gap, at the zone-boundary point k = (0.5, 0.5, 0.5), is forbidden or nearly so: its Kane energy 2|p|²/m is under 0.01 eV. The first transition at that point whose mean Kane energy is 1 eV or more lies 0.24 eV higher.", "Some polarisation reaches 1 per μm at 5.89 eV, and each has done so by 6.60 eV. But they don't all reach it at once until 7.44 eV.", "Up to 13 eV, the mean ε₂, smoothed by 0.1 eV, has peaks of 1.7 at 6.2 eV, 2.5 at 7.2 eV, 0.56 at 8.3 eV and 2.1 at 11.5 eV.", "The onsets share the error of HSE06's gap. In our tests on crystals other than halides to which it gave 4 to 6 eV, HSE06 missed 14 measured band gaps by 0.4 eV on average, nearly always too narrow, and 28 edges of absorption by as much, either way."]}, "run_times": {"this_property": ["HSE06 single point with band energies (70 atoms, 8 k-points, bands at 5 k-points): 38 s on 32 vCPUs (AMD EPYC).", "r²SCAN+rVV10 single point with independent-particle optics (70 atoms, 3×3×3 k-mesh, 317 bands, k·p interpolation between the k-points): 67 s on 16 vCPUs (AMD EPYC).", "r²SCAN+rVV10 single point with independent-particle optics (70 atoms, 3×3×3 k-mesh, 1 k-point for the optics, 117 empty bands): 45 s on 16 vCPUs (AMD EPYC).", "Together these used 50 vCPU-minutes."]}}